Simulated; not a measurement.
{"stack_from_the_bottom_up": "Cu(111) | about 10 Å of melt-quenched Ti2ON | Cu(111)", "subject": "The electrical resistance and the adhesion of a thin melt-quenched film between two conductors, as at the floor of a via in a chip's wiring.", "series": ["Conductors on both sides of about 10 Å of melt-quenched Ti2ON (what changes is the conductor)", "Liners between two crystals of Cu(111) (what changes is the liner, which is one sheet, a film of about 1 nm, or a few such films)"], "method": {"structure": "Plane-wave PAW r²SCAN in our DFT code, at 0 K, with a smooth cutoff centred on 540 eV and no spin–orbit coupling. The slab has 208 atoms and 78 Å², with vacuum beyond it and a dipole correction. Its crystals share one plane lattice, at which each bulk was relaxed along the normal. Each lead's outer planes keep that bulk's spacing, and the upper ones move as one block. The rest was relaxed with 10 k-points in the plane and 0.2 eV of Gaussian smearing, with spin. The samples were first relaxed without spin.", "search": "The film's atoms were placed at random and heated to 4250 K between frozen leads, at a chosen density, on the learned potential PET-MAD-XS. It was cooled at once or within up to 7 ps (with every mass set to 40 u), and then briefly warmed to 700 K with the leads and its thickness free. Of 45 such quenches, PET-MAD picked the lowest that kept both leads whole and were nowhere much ordered, or else the least ordered. r²SCAN relaxed 3, which can order one further, and its lowest is given. So they're small samples of a very fast quench, chosen against order, and neither the film's lowest form nor a deposited film.", "resistance": "Landauer transmission at zero bias between two semi-infinite perfect crystals, from plane-wave PAW DFT in our DFT code, in r²SCAN, PBEsol and LDA, all on one structure. The junction's potential comes from a slab of 348 atoms, with about 15 Å or more of each crystal, k-points that span 38 Å or more, a Gaussian smearing of 0.1 eV and no search for lower electronic states. Each crystal's potential comes from a bulk run of its own. The plane waves fade out smoothly around 540 eV in r²SCAN, 510 eV in PBEsol and 540 eV in LDA. The conductance per area, G, is averaged over the electrons' energies at 300 K, with the atoms at rest, and is summed over 74 inequivalent k-points in r²SCAN, on a fixed mesh of 12×12. With G₁ and G₂ the perfect crystals' ballistic conductances, the specific resistance is 1/G − (1/G₁ + 1/G₂)/2, a formula that takes the arriving electrons' directions to be randomised. G is both spins' sum, as if they mixed freely in the crystals. 1 fΩ m² is 10⁻¹⁵ Ω m².", "adhesion": "The stack is parted at the weakest rigid cut that was found, which may run through the film, along one of its faces or just inside a lead. The rigid work of separation leaves each half's atoms as they were. The potentials ranked 83 partings, and r²SCAN their best 3. The relaxed work is the same cut's, and is lowered by any energy that the quenched film frees by rearranging, so that cut or another may relax to much less. The whole film is also parted rigidly from each lead, which strips off any of its light atoms that have bonded to that lead, and can leave one with no neighbour. Each half keeps the stack's plane lattice, and for the relaxed work was shaken and relaxed by r²SCAN, with no search for reconstructions. The energies are single points with 22 k-points and 0.15 eV of smearing, extrapolated to none, each with a search for lower electronic states, which tries other magnetic orders in r²SCAN only. PBEsol and RPBE use r²SCAN's structures, scaled evenly to their own mean volume of the two leads."}, "checks_and_errors": {"resistance": "This method missed its lab check. On sharp joins of 27 pairs of elemental metals, the main method differed from the resistances measured in cold, mostly sputtered multilayers by a factor of 1.8 on average, with 16 too high, and several off by over threefold. A magnet counted by a quarter of the sum of its two spins' resistances. Without the 4 pairs that mix most in those samples the mean factor was 1.6. Where two pairs' measurements differ by over 75%, it ordered them rightly 83% of the time. Through a layer of h-BN it was many orders of magnitude under the one measurement, whose transferred sheet may not have been in clean contact. We found no usable measurement for a conducting liner, a residue or a compound's join. As a second code, SIESTA with TBtrans repeated 88 of our smaller junctions in PBEsol, on the same structures and by the same formula. Of those, 53 had a liner or residue, and 81 were drawn at random. It gave no result on 2 more. It hadn't finished 2 more. Our DFT code's whole resistance differed from SIESTA's by a median 1.9%, and by at most 17%.", "adhesion": "Works of adhesion missed our lab check, on 12 similar pairs, nearly all with Cu. Clean cells at 0 K differed from the measurements, most of which were made hot, by 99% of their size on average (10 too high).", "our_tests_of_these_stacks": "In 12 stacks without a quenched film, longer leads with refined k-points moved the resistance by under 4%, but by 9% through graphene, and in eight denser k-points moved the work by under 1%. The other samples show how much the arrangement matters. No wider repeat or slower quench was tried.", "limits": "Each sample is one small periodic patch, whose atoms are at rest. Semilocal functionals can make an oxide or a nitride conduct too well."}, "layers_in_r²SCAN": {"lower Cu": {"crystal": "fcc", "surface_cells": 14, "principal_strains_in_the_plane_percent": [0.0, 0.0], "strain_along_the_normal_percent": 0.0}, "Ti2ON": {"atoms": {"Ti": 34, "O": 17, "N": 17}, "atoms_per_nm2": 87.7, "range_of_their_heights_A": 8.12}, "upper Cu": {"crystal": "fcc", "surface_cells": 14, "principal_strains_in_the_plane_percent": [0.0, 0.0], "strain_along_the_normal_percent": 0.0, "least_angle_between_its_closest_rows_and_those_of_the_crystal_below_deg": 0, "orientation": "the lower lead's"}}, "resistance": {"by_method": {"r²SCAN": {"specific_resistance_fOhm_m2": 4.04, "conductance_per_fOhm_m2": 0.2025, "perfect_crystal's_ballistic_conductance_per_fOhm_m2": 1.12, "percent_of_channels_reflected": 81.8, "specific_resistance_by_spin_fOhm_m2": {"up": 7.96, "down": 8.21}, "change_in_the_resistance_on_every_other_k_point_percent": 0.5}, "PBEsol": {"specific_resistance_fOhm_m2": 3.4, "conductance_per_fOhm_m2": 0.2329, "perfect_crystal's_ballistic_conductance_per_fOhm_m2": 1.11, "percent_of_channels_reflected": 79.1, "specific_resistance_by_spin_fOhm_m2": {"up": 6.79, "down": 6.79}, "change_in_the_resistance_on_every_other_k_point_percent": 0.3}, "LDA": {"specific_resistance_fOhm_m2": 3.38, "conductance_per_fOhm_m2": 0.2336, "perfect_crystal's_ballistic_conductance_per_fOhm_m2": 1.11, "percent_of_channels_reflected": 79.0, "specific_resistance_by_spin_fOhm_m2": {"up": 6.77, "down": 6.77}, "change_in_the_resistance_on_every_other_k_point_percent": 0.3}}, "range_across_methods_as_percent_of_their_mean": 18.2, "what_it_adds_to_a_via_of_10_by_10_nm_in_r²SCAN_ohm": 40.4, "spin": "r²SCAN's resistance is with spin, and with moments of up to 0.7 μB at or near the film. Without spin the same structure has 3.58 fΩ m² (11% less). PBEsol and LDA lost those moments, which may be an artefact of r²SCAN, so the value without spin is the one to compare across methods.", "r²SCAN_without_spin": {"specific_resistance_fOhm_m2": 3.58, "conductance_per_fOhm_m2": 0.2234, "perfect_crystal's_ballistic_conductance_per_fOhm_m2": 1.12, "percent_of_channels_reflected": 80.0, "change_in_the_resistance_on_every_other_k_point_percent": 0.4}}, "adhesion": {"the weakest cut": {"rigid_work_of_separation_J_m2": {"r²SCAN": 2.69, "PBEsol": 2.88, "RPBE": 2.09}, "relaxed_work_of_separation_J_m2": {"r²SCAN": 1.79, "PBEsol": 1.81, "RPBE": 1.22}, "where": "The cut parts the whole film cleanly from the lower lead.", "work_functions_of_the_relaxed_faces_in_r²SCAN_eV": {"lower half": 4.85, "upper half": 3.17}}, "lower Cu | Ti2ON": {"rigid_work_of_parting_the_whole_film_from_that_lead_J_m2": {"r²SCAN": 2.69, "PBEsol": 2.88, "RPBE": 2.09}}, "Ti2ON | upper Cu": {"rigid_work_of_parting_the_whole_film_from_that_lead_J_m2": {"r²SCAN": 2.76, "PBEsol": 2.99, "RPBE": 2.15}}}, "other_samples": [{"r²SCAN_energy_over_the_given_form_J_m2": 0.58, "r²SCAN_specific_resistance_fOhm_m2": 4.15, "r²SCAN_rigid_work_of_separation_J_m2": 2.24, "r²SCAN_relaxed_work_of_separation_J_m2": 0.96, "notes": ["The film is disordered, apart from any layering.", "The cut parts the whole film cleanly from the upper lead.", "As the halves relaxed, 36 of the film's 68 atoms moved by over 0.5 Å, and the furthest went 1.6 Å."]}, {"r²SCAN_energy_over_the_given_form_J_m2": 0.713, "r²SCAN_specific_resistance_fOhm_m2": 5.11, "r²SCAN_rigid_work_of_separation_J_m2": 2.35, "r²SCAN_relaxed_work_of_separation_J_m2": 1.84, "notes": ["The film is disordered, apart from any layering.", "The cut parts the whole film cleanly from the upper lead.", "As the halves relaxed, 13 of the film's 68 atoms moved by over 0.5 Å, and the furthest went 1.3 Å."]}], "bonds_and_charges_in_r²SCAN": {"Ti2ON": {"its_atoms": {"N": {"atoms": 17, "mean_bader_charge_e": -1.7, "mean_hirshfeld_moment_muB": 0.0}, "Ti": {"atoms": 34, "mean_bader_charge_e": 1.69, "mean_hirshfeld_moment_muB": 0.05}, "O": {"atoms": 17, "mean_bader_charge_e": -1.34, "mean_hirshfeld_moment_muB": 0.0}}, "their_neighbours": {"N-N": {"shortest_A": 2.56}, "N-O": {"shortest_A": 2.43}, "N-Ti": {"shortest_A": 1.9, "within_2.59_A": {"for_each_atom": 5.0, "mean_A": 2.1}}, "N-Cu": {"shortest_A": 2.07, "within_2.44_A": {"for_each_atom": 0.1, "mean_A": 2.13}}, "O-N": {"shortest_A": 2.43}, "O-O": {"shortest_A": 2.4}, "O-Ti": {"shortest_A": 1.9, "within_2.53_A": {"for_each_atom": 4.2, "mean_A": 2.06}}, "O-Cu": {"shortest_A": 2.61}, "Ti-N": {"shortest_A": 1.9, "within_2.59_A": {"for_each_atom": 2.5, "mean_A": 2.1}}, "Ti-O": {"shortest_A": 1.9, "within_2.53_A": {"for_each_atom": 2.1, "mean_A": 2.06}}, "Ti-Ti": {"shortest_A": 2.63, "within_3.48_A": {"for_each_atom": 8.3, "mean_A": 3.07}}, "Ti-Cu": {"shortest_A": 2.38, "within_3.32_A": {"for_each_atom": 1.6, "mean_A": 2.86}}}, "the_leads'_atoms_that_it_touches_beyond_that_range": {"Cu": {"atoms": 27, "mean_bader_charge_e": -0.21, "mean_hirshfeld_moment_muB": 0.01}}}, "the leads' deeper relaxed planes": {"lower Cu": {"Cu": {"atoms": 28, "mean_bader_charge_e": 0.0, "mean_hirshfeld_moment_muB": 0.0}}, "upper Cu": {"Cu": {"atoms": 28, "mean_bader_charge_e": 0.0, "mean_hirshfeld_moment_muB": 0.0}}}, "net_bader_charge_e_per_nm2": {"lower Cu": -3.8, "Ti2ON": 7.3, "upper Cu": -3.5}}, "notes": ["The film is disordered, apart from any layering: in its most ordered slice of 16 heavy atoms, the strongest Bragg peak off the normal has 0.82 of a lattice's amplitude, against 0.69 for random places.", "Of its 17 O atoms, the lower lead bonds to none and the upper to none.", "Of its 17 N atoms, the lower lead bonds to none and the upper to 2.", "As the halves relaxed, 15 of the film's 68 atoms moved by over 0.5 Å, and the furthest went 1.0 Å.", "In PBEsol and LDA: some or all of the moments that the run started with faded.", "The largest moment between the leads is 0.7 μB in r²SCAN, 0.0 μB in PBEsol and 0.0 μB in LDA.", "r²SCAN found moments of up to 0.7 μB in the stack, 1.0 μB in the upper half and 1.4 μB in the rigid upper half, counting the slab's far faces.", "RPBE found moments of up to 0.5 μB in the stack, 0.8 μB in the upper half and 1.3 μB in the rigid upper half, counting the slab's far faces.", "PBEsol found moments of up to 0.9 μB in the rigid upper half, counting the slab's far faces."], "structure": {"about": "The relaxed slab. Its first 28 atoms and its next 28 are perfect crystal, which the lower and the upper lead continue.", "cell_A": [[8.7589, 0.0, 0.0], [2.1897, 8.8496, 0.0], [0.0, 0.0, 42.0]], "atoms_A": [["Cu", 5.839, 5.057, 8.564], ["Cu", 5.839, 7.585, 8.564], ["Cu", 3.65, 1.264, 8.564], ["Cu", 3.65, 3.793, 8.564], ["Cu", 3.65, 6.321, 8.564], ["Cu", 1.46, 0.0, 8.564], ["Cu", 1.46, 2.528, 8.564], ["Cu", 1.46, 5.057, 8.564], ["Cu", 10.219, 7.585, 8.564], ["Cu", 8.029, 1.264, 8.564], ["Cu", 8.029, 3.793, 8.564], ["Cu", 8.029, 6.321, 8.564], ["Cu", 5.839, 0.0, 8.564], ["Cu", 5.839, 2.528, 8.564], ["Cu", 5.109, 6.321, 6.5], ["Cu", 2.92, 0.0, 6.5], ["Cu", 2.92, 2.528, 6.5], ["Cu", 2.92, 5.057, 6.5], ["Cu", 2.92, 7.585, 6.5], ["Cu", 0.73, 1.264, 6.5], ["Cu", 9.489, 3.793, 6.5], ["Cu", 9.489, 6.321, 6.5], ["Cu", 7.299, 0.0, 6.5], ["Cu", 7.299, 2.528, 6.5], ["Cu", 7.299, 5.057, 6.5], ["Cu", 7.299, 7.585, 6.5], ["Cu", 5.109, 1.264, 6.5], ["Cu", 5.109, 3.793, 6.5], ["Cu", 5.612, 7.724, 33.151], ["Cu", 3.422, 1.403, 33.151], ["Cu", 3.422, 3.931, 33.151], ["Cu", 3.422, 6.46, 33.151], ["Cu", 1.233, 0.139, 33.151], ["Cu", 1.233, 2.667, 33.151], ["Cu", 9.992, 5.196, 33.151], ["Cu", 9.992, 7.724, 33.151], ["Cu", 7.802, 1.403, 33.151], ["Cu", 7.802, 3.931, 33.151], ["Cu", 7.802, 6.46, 33.151], ["Cu", 5.612, 0.139, 33.151], ["Cu", 5.612, 2.667, 33.151], ["Cu", 5.612, 5.196, 33.151], ["Cu", 6.342, 6.46, 35.215], ["Cu", 4.152, 0.139, 35.215], ["Cu", 4.152, 2.667, 35.215], ["Cu", 4.152, 5.196, 35.215], ["Cu", 4.152, 7.724, 35.215], ["Cu", 1.963, 1.403, 35.215], ["Cu", 1.963, 3.931, 35.215], ["Cu", 1.963, 6.46, 35.215], ["Cu", 8.532, 0.139, 35.215], ["Cu", 8.532, 2.667, 35.215], ["Cu", 8.532, 5.196, 35.215], ["Cu", 8.532, 7.724, 35.215], ["Cu", 6.342, 1.403, 35.215], ["Cu", 6.342, 3.931, 35.215], ["Cu", 8.053, 1.287, 14.739], ["Cu", 8.036, 3.793, 14.756], ["Cu", 8.042, 6.31, 14.765], ["Cu", 5.877, 0.086, 14.833], ["Cu", 5.807, 2.567, 14.84], ["Cu", 5.803, 5.068, 14.7], ["Cu", 5.924, 7.585, 14.688], ["Cu", 3.588, 1.261, 14.99], ["Cu", 3.641, 3.808, 14.897], ["Cu", 3.656, 6.366, 14.853], ["Cu", 1.419, 0.055, 14.749], ["Cu", 1.458, 2.569, 14.437], ["Cu", 1.467, 5.062, 14.762], ["Cu", 10.211, 7.607, 14.878], ["Cu", 7.283, 2.535, 12.696], ["Cu", 7.29, 5.08, 12.677], ["Cu", 7.326, 7.609, 12.674], ["Cu", 5.109, 1.268, 12.736], ["Cu", 5.107, 3.792, 12.689], ["Cu", 5.096, 6.342, 12.67], ["Cu", 2.92, 0.026, 12.705], ["Cu", 2.989, 2.53, 12.653], ["Cu", 2.94, 5.05, 12.735], ["Cu", 2.914, 7.587, 12.728], ["Cu", 0.706, 1.247, 12.583], ["Cu", 9.467, 3.846, 12.597], ["Cu", 9.501, 6.345, 12.719], ["Cu", 7.301, -0.002, 12.704], ["Cu", 6.572, 3.805, 10.627], ["Cu", 6.564, 6.342, 10.621], ["Cu", 4.38, 0.014, 10.633], ["Cu", 4.402, 2.535, 10.613], ["Cu", 4.38, 5.065, 10.626], ["Cu", 4.371, 7.601, 10.631], ["Cu", 2.201, 1.276, 10.609], ["Cu", 2.203, 3.801, 10.617], ["Cu", 2.197, 6.32, 10.651], ["Cu", 2.182, 8.838, 10.607], ["Cu", 8.749, 2.546, 10.597], ["Cu", 8.754, 5.09, 10.608], ["Cu", 8.764, 7.592, 10.62], ["Cu", 6.573, 1.266, 10.637], ["Cu", 1.319, 2.601, 26.9], ["Cu", 9.918, 5.213, 26.908], ["Cu", 9.932, 7.766, 27.108], ["Cu", 7.849, 1.494, 26.897], ["Cu", 7.707, 4.009, 27.078], ["Cu", 7.737, 6.517, 27.204], ["Cu", 5.67, 0.145, 26.911], ["Cu", 5.656, 2.637, 26.825], ["Cu", 5.615, 5.191, 26.781], ["Cu", 5.641, 7.726, 26.896], ["Cu", 3.467, 1.316, 26.867], ["Cu", 3.493, 3.835, 27.136], ["Cu", 3.417, 6.342, 26.903], ["Cu", 1.174, 0.024, 26.651], ["Cu", 1.986, 1.363, 28.954], ["Cu", 1.94, 3.92, 29.022], ["Cu", 1.962, 6.437, 29.024], ["Cu", 8.57, 0.178, 29.0], ["Cu", 8.547, 2.684, 29.022], ["Cu", 8.532, 5.194, 29.097], ["Cu", 8.534, 7.745, 29.136], ["Cu", 6.373, 1.401, 28.998], ["Cu", 6.284, 3.918, 29.045], ["Cu", 6.268, 6.443, 29.084], ["Cu", 4.177, 0.102, 29.005], ["Cu", 4.182, 2.584, 29.047], ["Cu", 4.146, 5.186, 29.054], ["Cu", 4.124, 7.72, 28.932], ["Cu", 2.693, 0.122, 31.059], ["Cu", 2.69, 2.647, 31.068], ["Cu", 2.682, 5.182, 31.093], ["Cu", 2.692, 7.723, 31.066], ["Cu", 0.519, 1.403, 31.076], ["Cu", 9.262, 3.918, 31.112], ["Cu", 9.268, 6.453, 31.12], ["Cu", 7.095, 0.146, 31.101], ["Cu", 7.073, 2.66, 31.083], ["Cu", 7.058, 5.182, 31.102], ["Cu", 7.058, 7.712, 31.117], ["Cu", 4.894, 1.378, 31.097], ["Cu", 4.864, 3.912, 31.108], ["Cu", 4.851, 6.459, 31.103], ["N", 2.321, 6.66, 22.638], ["Ti", 6.61, 1.875, 21.978], ["O", 2.017, 1.186, 22.532], ["O", 5.307, 6.126, 17.673], ["O", 5.905, 5.684, 21.187], ["Ti", 2.481, 3.404, 19.548], ["N", 7.558, 2.805, 23.557], ["Ti", 8.012, 5.174, 20.826], ["Ti", 5.013, 0.414, 24.292], ["N", 9.727, 5.301, 24.851], ["Ti", 3.864, 1.72, 22.041], ["N", 5.13, 8.246, 20.81], ["Ti", 9.913, 5.103, 22.76], ["O", 10.592, 7.876, 20.37], ["Ti", 5.59, 3.305, 23.978], ["O", 1.577, 3.304, 23.613], ["N", 3.939, 4.909, 19.58], ["Ti", 9.24, 7.785, 21.946], ["Ti", 1.241, 2.208, 16.781], ["N", 6.194, 8.839, 18.055], ["N", 2.473, 3.613, 17.451], ["Ti", 7.041, 1.745, 17.106], ["N", 7.423, 3.275, 20.765], ["Ti", 5.366, 3.376, 19.967], ["Ti", 4.595, 6.993, 24.552], ["O", 5.702, 3.109, 17.871], ["Ti", 9.212, 2.423, 22.149], ["Ti", 8.767, 3.491, 24.9], ["N", 9.403, 4.596, 19.502], ["O", 7.824, 7.238, 20.428], ["O", 8.162, 3.406, 17.339], ["Ti", 9.533, 4.912, 17.551], ["N", 3.954, 1.963, 19.774], ["Ti", 3.397, 8.223, 22.04], ["O", 7.913, 6.062, 17.404], ["Ti", 7.971, 6.358, 24.781], ["Ti", 6.565, 4.735, 17.026], ["N", 4.018, 2.139, 24.257], ["O", 2.411, 4.313, 21.443], ["Ti", 3.962, 2.049, 17.558], ["Ti", 10.517, 8.225, 18.508], ["Ti", 5.023, 6.581, 19.62], ["N", 5.301, 0.321, 22.063], ["Ti", 4.802, 8.133, 16.881], ["N", 1.957, 6.388, 18.033], ["Ti", 3.487, 5.286, 17.584], ["Ti", 7.917, 0.879, 24.388], ["Ti", 2.071, 5.928, 20.17], ["O", 3.795, 7.984, 18.547], ["O", 4.49, 5.069, 23.946], ["O", 8.202, 0.626, 22.347], ["Ti", 7.608, 7.909, 17.078], ["Ti", 2.865, 4.316, 24.86], ["Ti", 4.135, 5.138, 21.968], ["Ti", 1.91, 7.075, 24.762], ["N", 3.24, 8.554, 24.493], ["Ti", 6.446, 7.416, 22.025], ["N", 1.16, 1.939, 20.285], ["O", 6.413, 7.382, 24.001], ["Ti", 5.171, 0.246, 19.762], ["Ti", 2.089, 1.427, 24.467], ["O", 8.819, 1.186, 17.975], ["Ti", 8.539, 2.804, 19.307], ["N", 6.559, 0.09, 18.202], ["O", 8.16, 6.112, 22.654], ["O", 9.018, 8.054, 24.118], ["Ti", 2.362, 0.673, 19.432], ["N", 5.023, 3.289, 22.002]]}, "run_times": ["r²SCAN relaxation of a bulk crystal, in our DFT code (1 atoms): 5 s on 8 vCPUs (AMD EPYC).", "r²SCAN relaxation of the bulk crystals on their common plane lattice, in our DFT code (1 atoms): 5 s on 16 vCPUs (AMD EPYC).", "melting and quenching of the film with the learned potentials PET-MAD-XS and PET-MAD (208 atoms): 2,473 s on 16 vCPUs (AMD EPYC).", "r²SCAN relaxation of the stack, in our DFT code, 6 runs (208 atoms): 49 to 160 s each on one H200.", "r²SCAN relaxation of the stack, in our DFT code, which ended unfinished (208 atoms): 374 s on one H200.", "r²SCAN single point, in our DFT code, 33 runs (56 to 208 atoms): 34 to 587 s each on one H200.", "search for the weakest rigid cut with the learned potentials PET-MAD-XS and PET-MAD, 3 runs (208 atoms): 213 to 225 s each on 16 vCPUs (AMD EPYC).", "r²SCAN relaxation of one of the parted halves, in our DFT code, 9 runs (70 to 138 atoms): 11 to 94 s each on one H200.", "PBEsol relaxation of a bulk crystal, in our DFT code (1 atoms): 4 s on 8 vCPUs (AMD EPYC).", "PBEsol single point, in our DFT code, 7 runs (70 to 208 atoms): 24 to 72 s each on one H200.", "RPBE relaxation of a bulk crystal, in our DFT code (1 atoms): 5 s on 8 vCPUs (AMD EPYC).", "RPBE single point, in our DFT code, 7 runs (70 to 208 atoms): 25 to 106 s each on one H200.", "r²SCAN transmission in our DFT code, 3 runs (348 atoms): 433 to 525 s each on one H200.", "PBEsol transmission in our DFT code (348 atoms): 397 s on one H200.", "LDA transmission in our DFT code (348 atoms): 446 s on one H200.", "r²SCAN transmission in our DFT code (348 atoms): 204 s on one H100."]}